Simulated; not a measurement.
{"material": "amorphous Ta₀.₉Si₀.₁O₂.₄₅ on Ge", "family": "amorphous insulators on silicon, germanium and other cubic channels", "design": {"channel": "Ge", "host": "Ta", "guest": "Si", "share": 0.1, "nitrogen": 0}, "what": "one periodic stack of amorphous Ta₀.₉Si₀.₁O₂.₄₅ and Ge(001), with two interfaces", "formula": "Ta32Ge88O104Si4", "method": "A stack is periodic, with two abrupt interfaces on Ge(001), and has no native oxide, interlayer, hydrogen or fixed charge. The insulator has just enough extra anions to take the electrons of the faces' cut bonds. The insulator was melted and quenched between the faces by the learned potential PET-MAD, with every mass set to 25 u, under restraints that keep the channel whole, its back bonds free of anions, the anions apart and the film unpolarised. Then r²SCAN relaxed it for up to about eight steps at one k-point, with the channel's inner planes held, and lined up the two sides by the potentials at their atoms. The insulator's edges are medians over 6 cells of the glass alone, which PET-MAD quenched and r²SCAN relaxed. They are from PBE0 with 1/ε∞ of exact exchange, in one snapshot of PET-MAD's zero-point and 300 K vibrations. The channel's edges are HSE06's at r²SCAN's lattice, with the valence edge raised as spin–orbit coupling raises r²SCAN's. The code is our DFT code, but for the channel's lattice and spin–orbit shift and the glass's ε∞, which are VASP's.", "check_against_measurements": {"summary": "This method failed its check, against internal photoemission from one group on 12 channels and photoemission from seven groups on silicon. Between channels, a change in the insulator's conduction edge over the channel's valence edge was 0.68 eV off (root mean square), where 0.5 was allowed and predicting no change gives 0.70. A change of insulator was 0.69 eV off for electrons, against 0.64, and 0.87 for holes, against 0.92. Without silica, both were about twice as far off as predicting no change. Against internal photoemission, the conduction edges of insulators other than silica lay 0.5 eV too low on silicon, on average, and 0.5 eV too high on germanium. Barriers for holes were 0.7 eV too high on average, and Al₂O₃'s and HfO₂'s on silicon 0.9 to 2.3 eV too high. Nine of the alloy channels weren't compared, SiGe among them. The channel's gap, which the barrier for electrons subtracts, is unchecked, as are the density, the permittivity and the bonds.", "properties": {}}, "caveats": ["The potential feels no long-range field, and it sets where the ions near the interface end up, and so the interface's dipole. Melting eight pairs again in r²SCAN moved their mean barriers by up to 0.7 eV, and the standard errors leave that out.", "A stack has a gap if r²SCAN gives it over 0.3 eV at its one k-point. The others are averaged in, and the mean is unsound if they are the majority.", "By our own rule, a cell is partly crystallised if its cations' strongest Bragg peak is over half a perfect crystal's. Glassy ones have 0.15 to 0.4 of it, and some lie between.", "The hybrid's gaps of these glasses can miss those of real films by about 2 eV either way. Silica's is 9.9 eV against a measured 8.9 (Afanas'ev and Stesmans, 2000)."], "this_stack": {"electron_barrier_ev": 1.923, "hole_barrier_ev": 3.248, "r2scan_gap_at_one_k_point_ev": 0.466}, "mean_of_all_stacks": {"electron_barrier_ev": 1.651, "hole_barrier_ev": 3.52, "percent_with_a_gap": 100.0}, "partly_crystallised": false, "strongest_bragg_peak_of_the_cations": 0.238, "mean_atom_of_the_channel_faces": {"bonds_to_insulator_anions": 2.125, "bonds_to_insulator_cations": 0.0, "bonds_along_the_face": 0.0, "share_with_under_four_bonds": 0.062}, "largest_force_left_ev_angstrom": 0.119, "quench_ps": 13.8, "structure_from_learned_potential": {"lattice_angstrom": [[11.361, 0.0, 0.0], [0.0, 11.361, 0.0], [0.0, 0.0, 33.396]], "sites_fractional": [["Ge", 0.9692, 0.0047, 0.4259], ["Ge", 0.2639, 0.2787, 0.4236], ["Ge", 0.0373, 0.5094, 0.4426], ["Ge", 0.2947, 0.7978, 0.4273], ["Ge", 0.5022, 0.0022, 0.4156], ["Ge", 0.7048, 0.2099, 0.4433], ["Ge", 0.489, 0.4643, 0.4211], ["Ge", 0.788, 0.7725, 0.4219], ["Ge", 0.1238, 0.3904, 0.3822], ["Ge", 0.3704, 0.1339, 0.3802], ["Ge", 0.1281, 0.8884, 0.3877], ["Ge", 0.3817, 0.6303, 0.3862], ["Ge", 0.6377, 0.3546, 0.3831], ["Ge", 0.8539, 0.141, 0.384], ["Ge", 0.6359, 0.8725, 0.38], ["Ge", 0.8965, 0.6163, 0.3853], ["Ge", 0.9987, 0.253, 0.3425], ["Ge", 0.248, 0.0028, 0.3407], ["Ge", 0.0082, 0.7534, 0.3426], ["Ge", 0.2544, 0.509, 0.341], ["Ge", 0.5019, 0.2521, 0.339], ["Ge", 0.754, 0.0037, 0.3392], ["Ge", 0.5036, 0.7484, 0.3408], ["Ge", 0.7536, 0.5001, 0.3428], ["Ge", 0.125, 0.125, 0.2977], ["Ge", 0.375, 0.375, 0.2977], ["Ge", 0.125, 0.625, 0.2977], ["Ge", 0.375, 0.875, 0.2977], ["Ge", 0.625, 0.125, 0.2977], ["Ge", 0.875, 0.375, 0.2977], ["Ge", 0.625, 0.625, 0.2977], ["Ge", 0.875, 0.875, 0.2977], ["Ge", 0.0, 0.0, 0.2551], ["Ge", 0.25, 0.25, 0.2551], ["Ge", 0.0, 0.5, 0.2551], ["Ge", 0.25, 0.75, 0.2551], ["Ge", 0.5, 0.0, 0.2551], ["Ge", 0.75, 0.25, 0.2551], ["Ge", 0.5, 0.5, 0.2551], ["Ge", 0.75, 0.75, 0.2551], ["Ge", 0.125, 0.375, 0.2126], ["Ge", 0.375, 0.125, 0.2126], ["Ge", 0.125, 0.875, 0.2126], ["Ge", 0.375, 0.625, 0.2126], ["Ge", 0.625, 0.375, 0.2126], ["Ge", 0.875, 0.125, 0.2126], ["Ge", 0.625, 0.875, 0.2126], ["Ge", 0.875, 0.625, 0.2126], ["Ge", 0.0, 0.25, 0.1701], ["Ge", 0.25, 0.0, 0.1701], ["Ge", 0.0, 0.75, 0.1701], ["Ge", 0.25, 0.5, 0.1701], ["Ge", 0.5, 0.25, 0.1701], ["Ge", 0.75, 0.0, 0.1701], ["Ge", 0.5, 0.75, 0.1701], ["Ge", 0.75, 0.5, 0.1701], ["Ge", 0.125, 0.125, 0.1276], ["Ge", 0.375, 0.375, 0.1276], ["Ge", 0.125, 0.625, 0.1276], ["Ge", 0.375, 0.875, 0.1276], ["Ge", 0.625, 0.125, 0.1276], ["Ge", 0.875, 0.375, 0.1276], ["Ge", 0.625, 0.625, 0.1276], ["Ge", 0.875, 0.875, 0.1276], ["Ge", 0.9981, 0.0006, 0.0866], ["Ge", 0.2513, 0.2532, 0.0824], ["Ge", 0.9995, 0.4976, 0.0849], ["Ge", 0.2454, 0.7572, 0.086], ["Ge", 0.4974, 0.0008, 0.0835], ["Ge", 0.7449, 0.2542, 0.0859], ["Ge", 0.5012, 0.5016, 0.0818], ["Ge", 0.7507, 0.7493, 0.0844], ["Ge", 0.1164, 0.3729, 0.0401], ["Ge", 0.3762, 0.1264, 0.0379], ["Ge", 0.1352, 0.8969, 0.0437], ["Ge", 0.3771, 0.6423, 0.0438], ["Ge", 0.6293, 0.3721, 0.0385], ["Ge", 0.8708, 0.1272, 0.0477], ["Ge", 0.6311, 0.8804, 0.0435], ["Ge", 0.8685, 0.6155, 0.0422], ["Ge", 0.977, 0.242, 0.999], ["Ge", 0.2231, 0.0658, 0.9871], ["Ge", 0.0206, 0.7358, 0.0106], ["Ge", 0.2347, 0.5298, 0.0058], ["Ge", 0.5367, 0.2196, 0.9943], ["Ge", 0.749, 0.0127, 0.0019], ["Ge", 0.5044, 0.7687, 1.0], ["Ge", 0.7812, 0.4679, 0.9955], ["O", 0.0235, 0.4087, 0.6138], ["Ta", 0.5878, 0.0373, 0.713], ["O", 0.6506, 0.3805, 0.8533], ["O", 0.741, 0.0994, 0.7357], ["Ta", 0.8196, 0.8555, 0.5873], ["O", 0.9867, 0.7716, 0.9581], ["Ta", 0.6363, 0.6214, 0.9203], ["O", 0.8082, 0.5764, 0.7249], ["O", 0.9115, 0.8105, 0.6326], ["Ta", 0.1462, 0.3933, 0.579], ["O", 0.3137, 0.4479, 0.9684], ["Ta", 0.082, 0.012, 0.7908], ["O", 0.8831, 0.2566, 0.5213], ["O", 0.0232, 0.0082, 0.6687], ["O", 0.1864, 0.2333, 0.4665], ["O", 0.8026, 0.3458, 0.5898], ["Ta", 0.0328, 0.2376, 0.493], ["O", 0.8531, 0.9999, 0.5761], ["O", 0.8298, 0.9419, 0.9637], ["Ta", 0.5987, 0.3649, 0.7048], ["O", 0.4959, 0.5333, 0.9058], ["Ta", 0.8109, 0.4628, 0.8466], ["O", 0.1479, 0.6565, 0.9846], ["O", 0.6639, 0.613, 0.5328], ["O", 0.9595, 0.6154, 0.4744], ["Ta", 0.5535, 0.2903, 0.8845], ["Ta", 0.3192, 0.9222, 0.8341], ["Ta", 0.8352, 0.6714, 0.6797], ["O", 0.0086, 0.173, 0.8813], ["O", 0.3698, 0.721, 0.7517], ["O", 0.9418, 0.4265, 0.6937], ["O", 0.0813, 0.1248, 0.9854], ["O", 0.106, 0.0765, 0.741], ["O", 0.336, 0.7575, 0.8384], ["Ta", 0.6094, 0.0343, 0.8484], ["O", 0.9877, 0.3687, 0.4619], ["O", 0.8489, 0.5644, 0.6393], ["O", 0.8385, 0.9967, 0.8876], ["O", 0.4706, 0.4169, 0.6675], ["Ta", 0.547, 0.799, 0.6409], ["O", 0.5943, 0.0936, 0.4457], ["O", 0.1651, 0.8119, 0.6211], ["O", 0.7253, 0.5834, 0.8721], ["O", 0.7311, 0.3411, 0.7432], ["Ta", 0.8505, 0.1607, 0.903], ["O", 0.018, 0.8636, 0.7897], ["O", 0.0443, 0.4666, 0.7665], ["O", 0.9733, 0.4905, 0.8654], ["O", 0.6943, 0.7499, 0.673], ["Si", 0.6704, 0.8209, 0.7816], ["O", 0.1839, 0.0265, 0.8371], ["O", 0.531, 0.483, 0.7419], ["O", 0.5087, 0.747, 0.8977], ["O", 0.7091, 0.3868, 0.6648], ["O", 0.5035, 0.1752, 0.8504], ["Ta", 0.9288, 0.7278, 0.8097], ["Ta", 0.161, 0.5071, 0.8064], ["O", 0.4051, 0.9028, 0.4413], ["Ta", 0.8292, 0.6379, 0.5086], ["O", 0.4999, 0.461, 0.5759], ["Ta", 0.3105, 0.3191, 0.9325], ["O", 0.528, 0.6334, 0.6323], ["O", 0.9837, 0.7435, 0.6981], ["O", 0.1156, 0.267, 0.5432], ["O", 0.8791, 0.8862, 0.4429], ["Si", 0.4729, 0.8786, 0.9142], ["O", 0.3539, 0.9266, 0.8922], ["O", 0.0597, 0.8577, 0.8974], ["O", 0.9958, 0.0877, 0.4712], ["O", 0.854, 0.5676, 0.8022], ["O", 0.8509, 0.3457, 0.8034], ["O", 0.0827, 0.6537, 0.8107], ["O", 0.8882, 0.7704, 0.8599], ["O", 0.7369, 0.7052, 0.4665], ["O", 0.5649, 0.4999, 0.4656], ["O", 0.2868, 0.1642, 0.9485], ["O", 0.1499, 0.3524, 0.9173], ["O", 0.3829, 0.3365, 0.8835], ["O", 0.2472, 0.534, 0.8582], ["O", 0.1466, 0.5223, 0.5457], ["O", 0.1481, 0.2434, 0.6778], ["O", 0.1315, 0.3452, 0.829], ["Ta", 0.0274, 0.167, 0.6951], ["O", 0.4959, 0.2816, 0.9455], ["O", 0.6217, 0.9063, 0.747], ["Ta", 0.4595, 0.5974, 0.774], ["O", 0.5547, 0.2085, 0.7066], ["O", 0.9123, 0.3878, 0.9864], ["O", 0.6429, 0.1121, 0.9804], ["O", 0.1975, 0.8613, 0.6989], ["O", 0.5862, 0.6623, 0.9745], ["O", 0.8844, 0.1846, 0.955], ["O", 0.6652, 0.3629, 0.5256], ["Si", 0.8017, 0.3564, 0.5419], ["O", 0.8065, 0.785, 0.775], ["Ta", 0.814, 0.1903, 0.7754], ["O", 0.7158, 0.1335, 0.8183], ["O", 0.8588, 0.3256, 0.8838], ["Ta", 0.3783, 0.6228, 0.8732], ["O", 0.7266, 0.5008, 0.947], ["O", 0.2129, 0.9267, 0.961], ["O", 0.2612, 0.9151, 0.7784], ["O", 0.5769, 0.9678, 0.9], ["O", 0.176, 0.5342, 0.4656], ["O", 0.9426, 0.2515, 0.7401], ["Ta", 0.877, 0.854, 0.9156], ["O", 0.4684, 0.5636, 0.8288], ["O", 0.6577, 0.8411, 0.5977], ["O", 0.8733, 0.7581, 0.5429], ["O", 0.2542, 0.7283, 0.5548], ["O", 0.2977, 0.6194, 0.6229], ["O", 0.4651, 0.9839, 0.8209], ["O", 0.5892, 0.7037, 0.7811], ["Ta", 0.4226, 0.503, 0.6231], ["Ta", 0.8687, 0.3791, 0.6413], ["Ta", 0.0425, 0.3366, 0.875], ["Ta", 0.1546, 0.7944, 0.9359], ["O", 0.4241, 0.0131, 0.7254], ["O", 0.2971, 0.5175, 0.7772], ["O", 0.857, 0.4853, 0.5303], ["O", 0.3931, 0.5552, 0.5137], ["O", 0.9059, 0.2257, 0.6579], ["O", 0.4434, 0.8098, 0.6861], ["O", 0.2723, 0.699, 0.9152], ["O", 0.3823, 0.3658, 0.4419], ["O", 0.4564, 0.8719, 0.9626], ["O", 0.2535, 0.7547, 0.4756], ["Ta", 0.3391, 0.8675, 0.7265], ["O", 0.4048, 0.8215, 0.6083], ["O", 0.5986, 0.9706, 0.6641], ["O", 0.6788, 0.1771, 0.897], ["O", 0.7479, 0.7579, 0.9222], ["O", 0.2898, 0.393, 0.6048], ["Si", 0.2827, 0.7489, 0.6017], ["Ta", 0.5607, 0.4955, 0.5226], ["Ta", 0.0622, 0.8523, 0.6637], ["O", 0.6685, 0.8949, 0.8239], ["Ta", 0.8918, 0.4371, 0.7462], ["Ta", 0.2474, 0.6212, 0.5101], ["O", 0.9418, 0.0975, 0.7992]]}, "structure_after_r2scan": {"lattice_angstrom": [[11.361, 0.0, 0.0], [0.0, 11.361, 0.0], [0.0, 0.0, 33.396]], "sites_fractional": [["Ge", 0.9685, 0.9996, 0.425], ["Ge", 0.2628, 0.2765, 0.4235], ["Ge", 0.0349, 0.5003, 0.4419], ["Ge", 0.2925, 0.7947, 0.4271], ["Ge", 0.4989, 0.9991, 0.4166], ["Ge", 0.7008, 0.2053, 0.4446], ["Ge", 0.4871, 0.4633, 0.4202], ["Ge", 0.7848, 0.7708, 0.4218], ["Ge", 0.1224, 0.3857, 0.3807], ["Ge", 0.3693, 0.1316, 0.3797], ["Ge", 0.1276, 0.8862, 0.3877], ["Ge", 0.3806, 0.6292, 0.3864], ["Ge", 0.6369, 0.3517, 0.3842], ["Ge", 0.8516, 0.1394, 0.3856], ["Ge", 0.6334, 0.8719, 0.3795], ["Ge", 0.8904, 0.6164, 0.3832], ["Ge", 0.9949, 0.2485, 0.3423], ["Ge", 0.2464, 0.0012, 0.3403], ["Ge", 0.0071, 0.7522, 0.3426], ["Ge", 0.2535, 0.5082, 0.3412], ["Ge", 0.5018, 0.2523, 0.3394], ["Ge", 0.7546, 0.0037, 0.3397], ["Ge", 0.5022, 0.7468, 0.3405], ["Ge", 0.7496, 0.4962, 0.3424], ["Ge", 0.125, 0.125, 0.2977], ["Ge", 0.375, 0.375, 0.2977], ["Ge", 0.125, 0.625, 0.2977], ["Ge", 0.375, 0.875, 0.2977], ["Ge", 0.625, 0.125, 0.2977], ["Ge", 0.875, 0.375, 0.2977], ["Ge", 0.625, 0.625, 0.2977], ["Ge", 0.875, 0.875, 0.2977], ["Ge", 0.0, 0.0, 0.2551], ["Ge", 0.25, 0.25, 0.2551], ["Ge", 0.0, 0.5, 0.2551], ["Ge", 0.25, 0.75, 0.2551], ["Ge", 0.5, 0.0, 0.2551], ["Ge", 0.75, 0.25, 0.2551], ["Ge", 0.5, 0.5, 0.2551], ["Ge", 0.75, 0.75, 0.2551], ["Ge", 0.125, 0.375, 0.2126], ["Ge", 0.375, 0.125, 0.2126], ["Ge", 0.125, 0.875, 0.2126], ["Ge", 0.375, 0.625, 0.2126], ["Ge", 0.625, 0.375, 0.2126], ["Ge", 0.875, 0.125, 0.2126], ["Ge", 0.625, 0.875, 0.2126], ["Ge", 0.875, 0.625, 0.2126], ["Ge", 0.0, 0.25, 0.1701], ["Ge", 0.25, 0.0, 0.1701], ["Ge", 0.0, 0.75, 0.1701], ["Ge", 0.25, 0.5, 0.1701], ["Ge", 0.5, 0.25, 0.1701], ["Ge", 0.75, 0.0, 0.1701], ["Ge", 0.5, 0.75, 0.1701], ["Ge", 0.75, 0.5, 0.1701], ["Ge", 0.125, 0.125, 0.1276], ["Ge", 0.375, 0.375, 0.1276], ["Ge", 0.125, 0.625, 0.1276], ["Ge", 0.375, 0.875, 0.1276], ["Ge", 0.625, 0.125, 0.1276], ["Ge", 0.875, 0.375, 0.1276], ["Ge", 0.625, 0.625, 0.1276], ["Ge", 0.875, 0.875, 0.1276], ["Ge", 0.9988, 0.9994, 0.0868], ["Ge", 0.2527, 0.2519, 0.0827], ["Ge", 0.0003, 0.4951, 0.0853], ["Ge", 0.2465, 0.7554, 0.0858], ["Ge", 0.4983, 0.9996, 0.0844], ["Ge", 0.7456, 0.2522, 0.0864], ["Ge", 0.5016, 0.5004, 0.0826], ["Ge", 0.7517, 0.7464, 0.0852], ["Ge", 0.1133, 0.3663, 0.0401], ["Ge", 0.3765, 0.1217, 0.0384], ["Ge", 0.1313, 0.8912, 0.0433], ["Ge", 0.3743, 0.6359, 0.043], ["Ge", 0.6275, 0.3682, 0.0394], ["Ge", 0.8694, 0.1235, 0.0476], ["Ge", 0.6287, 0.8744, 0.0444], ["Ge", 0.867, 0.6108, 0.0425], ["Ge", 0.9766, 0.2327, 0.9984], ["Ge", 0.2202, 0.0462, 0.9914], ["Ge", 0.0171, 0.7305, 0.0117], ["Ge", 0.2305, 0.5213, 0.0064], ["Ge", 0.5359, 0.2147, 0.9964], ["Ge", 0.7457, 0.0068, 0.0037], ["Ge", 0.5035, 0.7606, 0.0009], ["Ge", 0.7818, 0.4583, 0.9979], ["O", 0.0186, 0.3981, 0.6138], ["Ta", 0.5753, 0.0269, 0.7149], ["O", 0.651, 0.3735, 0.8519], ["O", 0.7147, 0.0891, 0.7483], ["Ta", 0.8166, 0.8499, 0.5855], ["O", 0.98, 0.7585, 0.9592], ["Ta", 0.6374, 0.6103, 0.9221], ["O", 0.8142, 0.5705, 0.7242], ["O", 0.9067, 0.8021, 0.631], ["Ta", 0.1417, 0.3872, 0.5787], ["O", 0.3001, 0.4418, 0.9666], ["Ta", 0.0874, 0.9852, 0.7879], ["O", 0.8796, 0.248, 0.52], ["O", 0.0197, 0.9989, 0.6675], ["O", 0.1859, 0.2303, 0.4661], ["O", 0.7978, 0.335, 0.5886], ["Ta", 0.0313, 0.2303, 0.4924], ["O", 0.8558, 0.992, 0.5737], ["O", 0.8296, 0.9298, 0.9673], ["Ta", 0.5918, 0.3555, 0.7041], ["O", 0.5023, 0.5134, 0.9042], ["Ta", 0.8096, 0.4493, 0.8471], ["O", 0.1443, 0.6499, 0.9853], ["O", 0.6611, 0.6037, 0.5321], ["O", 0.9533, 0.605, 0.4725], ["Ta", 0.5502, 0.2968, 0.8874], ["Ta", 0.3178, 0.9083, 0.8345], ["Ta", 0.834, 0.664, 0.6783], ["O", 0.9878, 0.1605, 0.8733], ["O", 0.3613, 0.7074, 0.7497], ["O", 0.9334, 0.4049, 0.6941], ["O", 0.0817, 0.1138, 0.9884], ["O", 0.1013, 0.0645, 0.74], ["O", 0.3405, 0.7435, 0.8378], ["Ta", 0.6051, 0.0194, 0.8482], ["O", 0.9851, 0.3592, 0.4607], ["O", 0.8481, 0.5509, 0.64], ["O", 0.8215, 0.9899, 0.8926], ["O", 0.4667, 0.413, 0.6663], ["Ta", 0.5456, 0.7923, 0.6393], ["O", 0.5881, 0.0905, 0.447], ["O", 0.1638, 0.8073, 0.6192], ["O", 0.7369, 0.5698, 0.8759], ["O", 0.7208, 0.3481, 0.7423], ["Ta", 0.8379, 0.1583, 0.9025], ["O", 0.0122, 0.8436, 0.7836], ["O", 0.0333, 0.4474, 0.768], ["O", 0.9896, 0.4707, 0.856], ["O", 0.6905, 0.7397, 0.6714], ["Si", 0.6579, 0.8034, 0.7801], ["O", 0.1756, 0.9998, 0.8378], ["O", 0.5137, 0.4685, 0.7417], ["O", 0.5072, 0.7323, 0.8991], ["O", 0.7031, 0.3724, 0.6635], ["O", 0.5157, 0.1681, 0.8559], ["Ta", 0.9184, 0.7171, 0.8088], ["Ta", 0.1442, 0.4921, 0.8092], ["O", 0.4015, 0.8998, 0.4418], ["Ta", 0.8248, 0.6296, 0.5075], ["O", 0.4974, 0.4525, 0.575], ["Ta", 0.3051, 0.3018, 0.9355], ["O", 0.5249, 0.6286, 0.6298], ["O", 0.9828, 0.734, 0.696], ["O", 0.1129, 0.2613, 0.5428], ["O", 0.8777, 0.8819, 0.4421], ["Si", 0.4731, 0.8657, 0.9145], ["O", 0.3563, 0.9144, 0.8915], ["O", 0.0497, 0.8486, 0.8997], ["O", 0.9983, 0.0802, 0.4705], ["O", 0.8438, 0.5562, 0.8028], ["O", 0.845, 0.3268, 0.8038], ["O", 0.0715, 0.6427, 0.8113], ["O", 0.8815, 0.7692, 0.8583], ["O", 0.7337, 0.7003, 0.4659], ["O", 0.5641, 0.4953, 0.4649], ["O", 0.2874, 0.1483, 0.9536], ["O", 0.1427, 0.3237, 0.9183], ["O", 0.3743, 0.3202, 0.8861], ["O", 0.2423, 0.5232, 0.8597], ["O", 0.1432, 0.5173, 0.5457], ["O", 0.1394, 0.2346, 0.6783], ["O", 0.1411, 0.3231, 0.8286], ["Ta", 0.0202, 0.1553, 0.6947], ["O", 0.4878, 0.2798, 0.949], ["O", 0.6069, 0.8864, 0.7451], ["Ta", 0.4441, 0.5807, 0.7744], ["O", 0.5501, 0.1991, 0.7061], ["O", 0.9111, 0.3793, 0.9866], ["O", 0.6373, 0.1032, 0.9821], ["O", 0.1917, 0.8491, 0.6981], ["O", 0.5831, 0.6523, 0.9753], ["O", 0.8941, 0.174, 0.9528], ["O", 0.6618, 0.3536, 0.5241], ["Si", 0.7981, 0.3478, 0.5406], ["O", 0.7949, 0.7714, 0.7735], ["Ta", 0.8194, 0.1672, 0.782], ["O", 0.7343, 0.1213, 0.8331], ["O", 0.8642, 0.3304, 0.8872], ["Ta", 0.3753, 0.6076, 0.8738], ["O", 0.7245, 0.4924, 0.9497], ["O", 0.2129, 0.9114, 0.9604], ["O", 0.2569, 0.9028, 0.7777], ["O", 0.5779, 0.9561, 0.8995], ["O", 0.1724, 0.5262, 0.4654], ["O", 0.926, 0.2275, 0.7405], ["Ta", 0.873, 0.8477, 0.9175], ["O", 0.4597, 0.5443, 0.8291], ["O", 0.6543, 0.8404, 0.5968], ["O", 0.8691, 0.7489, 0.5422], ["O", 0.2537, 0.7235, 0.5534], ["O", 0.2957, 0.6152, 0.6217], ["O", 0.4576, 0.9835, 0.82], ["O", 0.5766, 0.6873, 0.7819], ["Ta", 0.4185, 0.4962, 0.6216], ["Ta", 0.8627, 0.3653, 0.6404], ["Ta", 0.0449, 0.3165, 0.8734], ["Ta", 0.1494, 0.7806, 0.9369], ["O", 0.4128, 0.0043, 0.7252], ["O", 0.2819, 0.5097, 0.7796], ["O", 0.8537, 0.4767, 0.5293], ["O", 0.39, 0.5484, 0.5128], ["O", 0.8997, 0.2109, 0.6562], ["O", 0.4376, 0.8024, 0.684], ["O", 0.2687, 0.6895, 0.9146], ["O", 0.3803, 0.3648, 0.4408], ["O", 0.459, 0.8638, 0.9628], ["O", 0.2487, 0.7478, 0.4747], ["Ta", 0.3343, 0.8529, 0.7248], ["O", 0.4032, 0.8178, 0.6067], ["O", 0.595, 0.9641, 0.6658], ["O", 0.6783, 0.2092, 0.9098], ["O", 0.7447, 0.7489, 0.9231], ["O", 0.2853, 0.3866, 0.6044], ["Si", 0.2819, 0.7441, 0.6003], ["Ta", 0.5578, 0.4866, 0.5217], ["Ta", 0.0591, 0.8433, 0.6616], ["O", 0.6573, 0.8826, 0.8215], ["Ta", 0.8806, 0.4237, 0.7457], ["Ta", 0.2447, 0.6146, 0.5094], ["O", 0.9418, 0.0676, 0.7983]]}, "definitions": "The barrier for holes is the channel's valence edge less the insulator's, and that for electrons is the insulator's conduction edge less the channel's. By our own rule, the glass's valence edge passes over one filled level for every 20 anions, which in oxides usually puts it 0.2 to 0.7 eV under the highest, and with nitrogen can put it further. Its conduction edge passes over up to as many empty levels that are spread over fewer than ten atoms.", "run_times": ["r²SCAN and HSE06 on the channel's crystal in our DFT code (8 atoms): 44 s on 16 vCPUs (Intel Xeon).", "melt, quench and vibrations of the glass with PET-MAD, 6 runs (100 atoms): 1,555 to 1,980 s each on 4 vCPUs (AMD EPYC).", "r²SCAN relaxation of the glass in our DFT code, 6 runs (100 atoms): 198 to 371 s each on 16 vCPUs (AMD EPYC, Intel Xeon).", "levels of the glass in our DFT code, once with HSE06 and twice with dielectric-dependent PBE0, 6 runs (100 atoms): 230 to 503 s each on 16 vCPUs (AMD EPYC, Intel Xeon).", "melt and quench of the insulator on the channel with PET-MAD, 10 runs (228 atoms): 847 to 4,644 s each on 16 vCPUs (AMD EPYC, Intel Xeon).", "r²SCAN relaxation of the stack in our DFT code, 10 runs (228 atoms): 261 to 422 s each on 16 vCPUs (AMD EPYC, Intel Xeon)."]}